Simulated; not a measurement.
{"formula": "K2HfF6", "space_group": "C2/c", "property": "lattice thermal conductivity", "of": {"temperature_K": 600}, "method": {"name": "the phonons' Boltzmann equation with three-phonon, four-phonon and isotope scattering, and wave-like tunnelling between branches, on forces from r²SCAN", "program": "The DFT code, phono3py 4.13 and FourPhonon 1.3, with our own scripts for the force constants", "known_error": "In our tests near 300 K, some in PBEsol, crystals that were too anharmonic for this method or had imaginary modes came out at 0.3 to 4 times the measured value."}, "notes": ["The crystal is taken as perfectly ordered, and any mixing of its elements on one kind of site, as in a solid solution, would usually lower the conductivity, and greatly if their masses differ widely.", "An element's sites are numbered in the order in which the structure lists them.", "Wavevectors q are in the reciprocal axes of the conventional cell. After ≡ comes the shortest equivalent one.", "The values leave out spin–orbit coupling.", "The remaining notes are on the crystal's structure and ground state.", "The gap of a halide in r²SCAN is typically 25 to 35% too narrow, by our tests."], "caution": "Some of these results are doubtful; see the notes after them.", "values": {"conductivity_W_per_m_K": null}, "structure": {"cell": {"a": 6.552, "b": 11.387, "c": 6.87, "beta": 90.95}, "sites": [["K", "8f", 0.021, 0.1561, 0.0024], ["Hf", "4e", 0, 0.4516, 0.25], ["F", "8f", 0.0337, 0.4011, 0.954], ["F", "8f", 0.1899, 0.3062, 0.2766], ["F", "8f", 0.2095, 0.0132, 0.2801]], "relaxed_in": "r²SCAN", "starting_structure": "a calculated one from the Materials Project"}, "ground_state": {"method": "r²SCAN", "program": "dft", "energy_above_hull_meV_per_atom": 0, "magnetic_order": "none"}, "notes_on_the_results": {"notes": ["The conductivity isn't settled, since at 600 K the calculated widths of its phonons are on average 13.5% of their frequencies, and we trust this perturbation theory only up to 8%. The fitted force constants give no imaginary phonon.", "The solution itself came to 0.83 W/(m K), as a mean over directions. That and the figures below may be far off, and count as no values. In our tests, crystals that were too anharmonic mostly came out at 0.4 to 0.9 times their measured conductivities, but CuI at 4 times. The force constants were fitted to the forces in 78 randomly displaced supercells, with Born charges found by perturbation theory with r²SCAN.", "By direction, the solution came to 0.89 W/(m K) along a, 0.67 along b and 0.93 along c, and its principal values are 0.67, 0.86 and 0.97. The lowest lies along b.", "The heat capacity is 2.80 MJ/(m³ K). In displacements as large as classical thermal motion's, the cubic forces are 26% of the harmonic ones. The strongest bonds set that figure, which says little of a loosely held atom. Over all the modes, most of which carry little heat, the phonons' widths are on average 13.5% of their frequencies. Four-phonon collisions make 29% of the scattering of those that carry the heat.", "Half of the heat is carried by phonons below 49 cm⁻¹, and nine tenths below 379, in a spectrum that reaches 549. Half is carried by free paths of over 1.6 nm, in modes that hold 1.5% of the heat capacity. Half is carried by phonons that are faster than 2.0 km/s, and half by those that live longer than 0.88 ps. These medians follow whichever modes still carry the heat, so more scattering can raise them.", "By frequency, in steps of 50 cm⁻¹ from zero, the shares of the heat are 51, 17, 10, 3, 3, 2, 2, 2, 2 and 5%, with 2% above 500. By branch, counted from the lowest at each wavevector, the first 6 carry 21, 22, 16, 4, 2 and 2%, and the other 48 together 34%.", "These are the 8 modes with the largest shares of the heat on this mesh of 490 wavevectors, each with its number of equivalent wavevectors, its frequency, speed and lifetime, and their joint share: branch 3 at q = (0, 1/5, 0), ×2, 22 cm⁻¹, 3.7 km/s, 7.9 ps, 3.1%; branch 3 at q = (1/7, 1/5, 0), ×4, 37 cm⁻¹, 3.8 km/s, 2.8 ps, 2.5%; branch 3 at q = (1/7, 0, 0), ×2, 32 cm⁻¹, 4.2 km/s, 3.0 ps, 2.1%; branch 1 at q = (1/7, 0, 0), ×2, 15 cm⁻¹, 2.2 km/s, 10 ps, 1.9%; branch 2 at q = (1/7, 1/5, 0), ×4, 22 cm⁻¹, 2.4 km/s, 5.4 ps, 1.9%; branch 1 at q = (0, 0, 1/7), ×2, 14 cm⁻¹, 2.1 km/s, 11 ps, 1.8%; branch 2 at q = (0, 1/5, 0), ×2, 14 cm⁻¹, 2.3 km/s, 11 ps, 1.7%; branch 2 at q = (1/7, 0, 0), ×2, 16 cm⁻¹, 2.3 km/s, 5.7 ps, 1.2%. The modes nearest Γ also stand for the longer waves that the mesh misses, so their shares, and those of the lowest frequencies, depend on the mesh. The four-phonon rates are sampled at random, so the lifetime and share of a mode that is scattered mostly that way can be far off.", "It would be 20% higher without four-phonon scattering, the same with one isotope of each element, and the same by relaxation times, which treat every collision as resisting the flow. Tunnelling between modes gives 59% of it, or 0.49 W/(m K), which is left out of the shares of the heat above. Our own correction for the longest sound waves, which phono3py's mesh samples poorly, gives 5% of the conductivity. In grains of 100 nm, whose walls scatter every phonon, it is 0.81 W/(m K), or 98% as much. That includes 0.49 W/(m K) of tunnelling, which was calculated again with the walls' scattering added to the modes' widths. Of the heat in those grains, tunnelling aside, half is carried below 51 cm⁻¹ and nine tenths below 395, and the lowest three branches carry 56%. With tunnelling, the conductivity within such a grain is 0.87 W/(m K) along a, 0.64 along b and 0.92 along c. Tunnelling isn't calculated again for the mean values without four-phonon scattering and with one isotope of each element, but is held at 0.49 W/(m K).", "By the fitted force constants, the lowest optical mode at Γ is 49 cm⁻¹, with 67% of its kinetic energy on F (29% on F3 and 19% on F2), 18% on Hf and 16% on K; and the lowest mode of the waves that double the cell, at the zone-boundary point q = (1, 0, 0) ≡ (0, 1, 0), is 33 cm⁻¹, with 50% of its kinetic energy on Hf and 41% on F (22% on F3 and 15% on F1). Under 40 cm⁻¹ the fit can be off by tens of cm⁻¹, and can hide a weak instability. A mode can be low because its atoms are heavy, so these shares needn't show which atom is held most loosely.", "At 600 K its phonons are strongly damped. Heat then also shifts their frequencies, which is left out, and can change the value by a third or more.", "A separate calculation of its harmonic spectrum, by frozen waves, found no imaginary mode at its own wavevectors."]}, "run_times": {"this_property": ["Drawing of randomly displaced supercells: 2 s on 4 vCPUs (AMD EPYC).", "r²SCAN single point, 76 runs: from 8 s (72 atoms, 4 k-points) to 27 s (90 atoms, 2×2×2 k-mesh) on 16 vCPUs, summing to 16 min.", "r²SCAN single point, 6 runs (54 atoms, 4 k-points): 17 to 19 s each on 4 vCPUs (AMD EPYC), summing to 1.8 min.", "r²SCAN DFPT permittivity and Born charges with their ground state (18 atoms, 36 k-points, further k-points of its own for the field's response): 12 s on 16 vCPUs (AMD EPYC).", "phono3py and FourPhonon, phonon Boltzmann transport with three-phonon scattering and randomly sampled four-phonon processes, after a fit of force constants to given forces (18 atoms, 490 three-phonon q-points): 8.4 min on 16 vCPUs (AMD EPYC).", "Together these used 6.6 vCPU-hours."]}}